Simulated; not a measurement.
{"formula": "SrPtBr4", "space_group": "I-4m2", "property": "relaxed structure and formation energy", "method": {"name": "r²SCAN+rVV10", "program": "our DFT code"}, "notes": ["A learned potential took the relaxation's first steps, and DFT finished it. No distortion of lower symmetry was looked for, except any that an order of spins or orbitals brings, so the crystal may be unstable against one.", "The values with spin–orbit coupling rest on a further run, with no atom moved. All the others leave it out. In our tests on six compounds, our DFT code and VASP differed by 0.01 eV per atom on average in the coupling's effect on the formation energy.", "The hull is built from a list of measured and predicted phases of these elements, in the same method. Most of those were relaxed by a learned potential and then loosely by DFT, which in a few left the potential's cell as it was.", "In our tests the cohesive energies of 22 transition metals missed by 0.4 eV per atom on average, and a compound carries its elements' errors in proportion.", "The formation energy is relative to fcc Sr (ferromagnetic in r²SCAN+rVV10, unlike the real metal; the moments lower that metal by about 8 meV per Sr atom), fcc Pt and solid Br₂.", "Our list of phases has no other structure of this formula, so none was compared.", "In our tests on compounds of Rh, Ir, Pd, Pt or Au with oxygen or a halogen, the gap in r²SCAN+rVV10 was typically 30 to 50% narrower than HSE06's, which may itself be too wide.", "With spin–orbit coupling a gap in r²SCAN+rVV10 is usually too narrow, so it needn't be nearer the real one than the gap without."], "structure": {"cell": {"a": 7.141, "c": 7.608}, "sites": [["Sr", "2a", 0, 0, 0], ["Pt", "2c", 0, 0.5, 0.25], ["Br", "8h", 0.2418, 0.7418, 0.25]], "relaxed_in": "r²SCAN+rVV10", "before_relaxation": {"source": "a calculated one from the Alexandria database", "space_group": "I-4m2", "cell": {"a": 7.283, "c": 7.813}, "sites": [["Sr", "2a", 0, 0, 0], ["Pt", "2c", 0, 0.5, 0.25], ["Br", "8h", 0.2386, 0.7386, 0.25]]}}, "values": {"formation_energy_eV_per_atom": -1.274, "energy_above_hull_meV_per_atom": 88, "cohesive_energy_eV_per_atom": 3.61, "band_gap_eV": 1.58, "gap_is_direct": false, "least_direct_gap_eV": 1.66, "density_g_per_cm3": 5.16, "volume_Å3_per_atom": 32.34, "magnetic_order": "none", "formation_energy_with_spin_orbit_eV_per_atom": -1.258, "band_gap_with_spin_orbit_eV": 1.43, "least_direct_gap_with_spin_orbit_eV": 1.53, "dimensions_of_bonding": 3, "is_polar": false, "nearest_neighbours_Å": {"Pt–Br": 2.44, "Sr–Br": 3.16}, "neighbours": {"Sr": "8 Br at 3.16 Å [SrBr₈ cube]", "Pt": "4 Br at 2.44 Å [PtBr₄ square]", "Br": "1 Pt at 2.44 Å and 2 Sr at 3.16 Å"}, "lowest_mixture_of_other_formulas": [{"formula": "SrPtBr6", "space_group": "C2/c", "share_of_atoms": 0.444, "formation_energy_eV_per_atom": -1.128, "structure_is_from": "Alexandria"}, {"formula": "SrBr2", "space_group": "P4/n", "share_of_atoms": 0.333, "formation_energy_eV_per_atom": -2.424, "structure_is_from": "the Materials Project"}, {"formula": "PtBr", "space_group": "R-3m", "share_of_atoms": 0.222, "formation_energy_eV_per_atom": -0.238, "structure_is_from": "Alexandria"}], "energy_above_that_mixture_meV_per_atom": 88}, "notes_on_the_results": {"notes": ["Through its 8 Br, Sr shares edges with 4 Pt, and corners with 8 Sr. Through its 4 Br, Pt shares edges with 4 Sr.", "No moments survive from a start with parallel spins.", "The band gap is indirect, from the zone-boundary point k = (0.5, 0.5, 0) to the zone-boundary point k = (0.5, 0.5, 0.5). The least direct gap lies at the zone-boundary point k = (0.5, 0.5, 0). Here k is in the reciprocal axes of the conventional cell."], "on_the_method": {"known_error": "On compounds with a large volume per atom in our tests, it missed measured formation enthalpies by 0.06 eV per atom and volumes by 1.7% on average. Its competing phases and elements may have used any of our builds. Put on one zero, their energies agreed within 0.13 meV per atom in nine of ten, but about one magnetic run in fifty ended in another state."}}, "run_times": {"relaxation_and_ground_state": ["The learned potential PET-MAD, first guess at the structure, which DFT may not use (6 atoms): 10 s on 4 vCPUs (Intel Xeon).", "Our DFT code, r²SCAN+rVV10 single point, 3 runs (6 atoms): from 8 s (32 k-points) to 11 s (75 k-points, spin-polarised) on 4 vCPUs (Intel Xeon), summing to 29 s.", "Our DFT code, r²SCAN+rVV10 relaxation (6 atoms, 75 k-points, 5 steps): 12 s on 4 vCPUs (Intel Xeon).", "Our DFT code, r²SCAN+rVV10 single point with band energies, 2 runs (6 atoms, 75 k-points): 12 s (bands at 11 k-points) and 14 s (bands at 37 k-points) on 4 vCPUs (Intel Xeon).", "Our DFT code, r²SCAN+rVV10+SOC single point with band energies (6 atoms, 32 k-points, bands at 10 k-points): 17 s on 4 vCPUs (Intel Xeon).", "Our DFT code, r²SCAN+rVV10+SOC single point with band energies (6 atoms, 32 k-points, with a search for the band edges over many further k-points): 14 s on 16 vCPUs (Intel Xeon).", "Together these used 10 vCPU-minutes."]}}